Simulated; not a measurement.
{"material": "Pbcn Mo₂C(010) on Cmcm YSi(010)", "family": "joints between two conductors", "design": {"substrate": "YSi", "film": "Mo2C", "fit": 1}, "method": "One abrupt interface between two stoichiometric slabs in vacuum, at 0 K, with the film strained to the substrate. Indices are on the axes of each space group's standard setting. Each crystal was relaxed beforehand in r²SCAN+rVV10 in VASP. The learned potential PET-MAD ranked its faces and endings, and with D3 chose the arrangement, and but for magnetic metals and some other magnets set the film's thinning and inner displacements and each slab's far face, which DFT holds as they are. r²SCAN+rVV10 in our DFT code (PAW, 480 eV, dipole correction) relaxed up to 6 Å on each side of the interface, and the same atoms of each slab alone, for up to three pairs of endings. The values are those of the pair with the highest work of separation less the cost of its two cuts, which is the potential's less what the bare slabs gain in DFT.", "check_against_measurements": {"summary": "The works were compared with published values for 30 pairs. The 6 pairs of solid elements, whose values rest on estimated surface energies, were 0.27 J/m² off (root mean square), but the 24 of a metal on a carbide, nitride or boride, mostly measured as liquid drops and then raised by 28% (the median by which the solid metals' calculated surface energies exceed their liquids' measured surface tensions), were 1.3 J/m² too high on average, and their differences hardly beat predicting none (1.15 against 1.26 J/m²). The work functions of 41 faces, nearly all of elements, were 0.31 eV off, and 0.11 eV too low on average. Works between other compounds, and the distance, are unchecked. About a fifth of the library was added after this comparison: most of its magnets, ordered alloys and semimetals, every crystal of over 24 atoms, and those with Pr, Nd or a noble gas.", "properties": {"work of separation": {"bar": "missed, with an error in a change of 1.18 J/m², against a bar of 0.45 and 1.44 for predicting no change", "least_change_taken_as_resolved": "1.45 J/m²"}, "contact potential": {"bar": "missed, with an error in a change of 0.41 eV, against a bar of 0.30 and 0.82 for predicting no change", "least_change_taken_as_resolved": "0.45 eV"}}}, "warnings": ["Nothing tests how far the two crystals would react in time, or whether this interface could be grown. Other faces, endings or oxygen contents can give very different values."], "substrate": {"formula": "YSi", "space_group": "Cmcm", "lattice_lengths_A": [4.276, 10.526, 3.837], "face": "(010)", "cells_in_the_ending": 1, "outer_planes_before_relaxing": "Y, Si at 0.7 Å, Si at 2.3 Å, Y at 3.0 Å", "on_the_relaxed_bare_face": "each element's outermost atom lies at a depth of 0.0 Å for Y and 0.6 Å for Si", "bare_work_function_eV": 2.46}, "film": {"formula": "Mo2C", "space_group": "Pbcn", "lattice_lengths_A": [4.721, 6.046, 5.207], "face": "(010)", "cells_in_the_ending": 1, "outer_planes_before_relaxing": "Mo₂C, Mo₂C at 1.5 Å", "on_the_relaxed_bare_face": "each element's outermost atom lies at a depth of 0.0 Å for C and 0.3 Å for Mo", "note": "The lattice lengths are the unstrained crystal's, and the bare levels the strained film's.", "bare_work_function_eV": 4.21}, "fit": "4 cells of Mo₂C(010) on 6 of YSi(010), with [100] along [201], in 98.4 Å² and 168 atoms; the film is strained by +0.9% and −0.7% in the plane and +0.1% along its normal", "values": {"work_of_separation_J_per_m2": 2.72, "shortest_distance_across_A": 2.27, "contact_potential_eV": 1.75}, "standard_errors": {"contact_potential_eV": 0.11, "shortest_distance_across_A": 0.04}, "definitions": {"work_of_separation_J_per_m2": "The energy to part the interface into two relaxed slabs, with the film still strained.", "shortest_distance_across_A": "The shortest distance between an atom of the substrate and one of the film.", "contact_potential_eV": "The film's work function less the substrate's, on the bare faces that join.", "standard_errors": "Rough allowances for tied endings, a field in a slab, charge in r²SCAN's bands or a semimetal's gap on the k-mesh. They aren't statistical, and leave out the method's own error."}, "search": ["the learned potential PET-MAD, with D3's dispersion, relaxed 32 placings of 2 pairs of endings, and has a work of separation of 2.90 J/m² for this one", "YSi ends, before relaxing and in one cell of its face, in Y, Si at 0.7 Å, Si at 2.3 Å, Y at 3.0 Å", "Mo₂C ends, before relaxing and in one cell of its face, in Mo₂C, Mo₂C at 1.5 Å"], "other_endings": ["in the same DFT with Mo₂C ending in another arrangement of the same planes, which ranks 0.03 J/m² behind: contact potential +1.97 eV and work of separation 2.71 J/m², with a bare work function of 4.43 eV for Mo₂C and C–Y nearest across (its joined cell's furthest atom, of Y, moved 0.71 Å)", "another pair of endings ties with the first, in this ranking or in the potential's alone, so its values could have come first"], "bonding": "shortest distance across 2.27 Å (C–Y, the film's atom first); contacts within 1.17 times their covalent radii and 0.7 Å of both atoms' shortest: C–Y 7.1 per nm² at 2.27–2.83 Å, Mo–Y 10.2 per nm² at 2.65–3.22 Å, Mo–Si 4.1 per nm² at 2.72–2.78 Å", "structure": {"cell_A": [[3.837, 8.552, 0.0], [-7.674, 8.552, 0.0], [0.0, 0.0, 40.32]], "symbols": "Y Si Si Y Y Si Si Y Y Si Si Y Y Si Si Y Y Si Si Y Y Si Si Y Y Si Si Y Y Si Si Y Y Si Si Y Y Si Si Y Y Si Si Y Y Si Si Y Y Si Si Y Y Si Si Y Y Si Si Y Y Si Si Y Y Si Si Y Y Si Si Y C Mo Mo Mo Mo C C Mo Mo Mo Mo C C Mo Mo Mo Mo C C Mo Mo Mo Mo C C Mo Mo Mo Mo C C Mo Mo Mo Mo C C Mo Mo Mo Mo C C Mo Mo Mo Mo C C Mo Mo Mo Mo C C Mo Mo Mo Mo C C Mo Mo Mo Mo C C Mo Mo Mo Mo C C Mo Mo Mo Mo C C Mo Mo Mo Mo C C Mo Mo Mo Mo C C Mo Mo Mo Mo C", "substrate_atoms": 72, "positions_from_the_learned_potential_A": [[-0.97, 4.28, 7.13], [-2.89, 6.42, 7.74], [-0.96, 6.42, 9.31], [-2.88, 8.55, 10.02], [-0.96, 6.41, 12.31], [-2.88, 4.28, 13.0], [-0.96, 8.55, 14.59], [-2.88, 6.41, 15.27], [-0.95, 4.28, 17.56], [-2.82, 6.47, 18.2], [-0.99, 6.58, 19.84], [-2.97, 8.76, 20.6], [-0.97, 8.56, 7.13], [-2.89, 10.69, 7.74], [-0.96, 10.69, 9.31], [-2.88, 12.83, 10.02], [-0.96, 10.69, 12.31], [-2.88, 8.55, 13.0], [-0.96, 12.83, 14.59], [-2.88, 10.69, 15.27], [-0.97, 8.61, 17.55], [-2.91, 10.72, 18.32], [-0.97, 10.79, 19.88], [-2.87, 12.8, 20.71], [-0.97, 12.83, 7.13], [-2.89, 14.97, 7.74], [-4.8, 6.42, 9.31], [-6.72, 8.55, 10.02], [-4.8, 6.41, 12.31], [-2.88, 12.83, 13.0], [-4.8, 8.55, 14.59], [-2.88, 14.97, 15.27], [-0.95, 12.84, 17.59], [-2.87, 14.91, 18.32], [-4.6, 6.42, 19.8], [-6.66, 8.25, 20.63], [-4.8, 8.56, 7.13], [0.95, 2.14, 7.74], [-4.8, 10.69, 9.31], [0.96, 4.28, 10.02], [-4.8, 10.69, 12.31], [-6.71, 8.55, 13.0], [-4.8, 12.83, 14.59], [-6.71, 10.69, 15.27], [-4.8, 8.54, 17.56], [0.91, 2.07, 18.17], [-5.02, 10.63, 19.81], [0.84, 4.23, 20.41], [-4.8, 12.83, 7.13], [0.95, 6.42, 7.74], [2.87, 6.42, 9.31], [0.96, 8.55, 10.02], [2.88, 6.41, 12.31], [0.96, 4.28, 13.0], [2.88, 8.55, 14.59], [0.96, 6.41, 15.27], [-4.82, 12.8, 17.59], [0.95, 6.43, 18.27], [-4.81, 14.86, 19.89], [0.94, 8.62, 20.39], [2.87, 8.56, 7.13], [0.95, 10.69, 7.74], [-0.96, 2.14, 9.31], [-2.88, 4.28, 10.02], [-0.96, 2.14, 12.31], [0.96, 8.55, 13.0], [-0.96, 4.28, 14.59], [0.96, 10.69, 15.27], [2.89, 8.5, 17.55], [0.96, 10.7, 18.24], [-0.91, 2.0, 19.77], [-2.71, 4.34, 20.42], [-5.31, 13.77, 33.19], [-1.52, 5.59, 32.86], [1.45, 6.98, 32.86], [-3.97, 14.55, 31.64], [1.03, 4.44, 31.64], [-0.03, 6.28, 31.67], [-4.35, 15.91, 30.06], [1.24, 6.97, 30.07], [-1.3, 5.6, 30.07], [1.08, 4.54, 28.61], [-4.01, 14.45, 28.6], [0.93, 8.42, 28.6], [-5.27, 13.76, 27.07], [-1.39, 5.57, 27.08], [1.29, 6.99, 27.09], [-4.0, 14.49, 25.56], [1.07, 4.47, 25.66], [-0.08, 6.27, 25.66], [3.33, 7.43, 24.03], [1.26, 7.04, 24.25], [-1.36, 5.63, 24.11], [0.99, 4.68, 23.04], [-4.19, 14.57, 22.59], [0.97, 8.37, 22.65], [-7.22, 9.49, 33.19], [0.4, 9.86, 32.86], [-0.47, 2.71, 32.86], [-5.89, 10.27, 31.64], [2.95, 8.71, 31.64], [1.89, 10.56, 31.67], [-6.27, 11.63, 30.06], [-0.68, 2.69, 30.07], [0.62, 9.88, 30.07], [2.99, 8.81, 28.61], [-5.93, 10.17, 28.6], [-0.99, 4.15, 28.6], [-7.18, 9.48, 27.08], [0.56, 9.85, 27.07], [-0.6, 2.73, 27.08], [-5.89, 10.22, 25.56], [3.01, 8.77, 25.66], [1.91, 10.58, 25.66], [-6.18, 11.57, 24.03], [-0.63, 2.67, 24.12], [0.6, 9.8, 24.19], [2.89, 9.03, 22.81], [-5.61, 10.29, 22.48], [-0.98, 4.15, 22.53], [-2.43, 7.35, 33.19], [-6.31, 7.73, 32.86], [-3.34, 9.12, 32.86], [-1.09, 8.13, 31.64], [-3.77, 6.58, 31.64], [-4.83, 8.42, 31.67], [-1.47, 9.49, 30.06], [-3.56, 9.1, 30.07], [-6.1, 7.74, 30.07], [-3.72, 6.68, 28.61], [-1.14, 8.03, 28.6], [-3.87, 10.56, 28.6], [-2.48, 7.36, 27.07], [-6.1, 7.68, 27.0], [-3.54, 9.17, 27.0], [-1.17, 8.08, 25.63], [-3.77, 6.63, 25.55], [-4.82, 8.43, 25.47], [-1.45, 9.38, 23.95], [-3.52, 9.08, 23.89], [-6.11, 7.76, 23.92], [-4.04, 6.61, 22.46], [-0.97, 7.76, 22.71], [-3.62, 10.63, 22.3], [-0.51, 11.63, 33.19], [-4.39, 12.0, 32.86], [-1.42, 13.4, 32.86], [-3.01, 3.86, 31.64], [-1.85, 10.85, 31.64], [-2.91, 12.7, 31.67], [-3.39, 5.22, 30.06], [-1.64, 13.38, 30.07], [-4.18, 12.02, 30.07], [-1.8, 10.95, 28.61], [-3.05, 3.76, 28.6], [-1.95, 14.84, 28.6], [-0.55, 11.63, 27.06], [-4.19, 11.96, 27.01], [-1.63, 13.43, 27.01], [-3.07, 3.82, 25.64], [-1.8, 10.9, 25.53], [-2.91, 12.69, 25.51], [-3.47, 5.29, 23.99], [-1.72, 13.42, 23.9], [-4.08, 12.01, 23.89], [-1.62, 10.86, 22.57], [-2.97, 3.61, 23.01], [-2.2, 14.82, 22.31]], "relaxed_positions_A": [[-0.97, 4.28, 7.13], [-2.89, 6.42, 7.74], [-0.96, 6.42, 9.31], [-2.88, 8.55, 10.02], [-0.96, 6.41, 12.31], [-2.88, 4.28, 13.0], [-0.96, 8.55, 14.59], [-2.88, 6.41, 15.27], [-0.96, 4.26, 17.55], [-2.83, 6.46, 18.19], [-1.0, 6.56, 19.85], [-2.96, 8.77, 20.59], [-0.97, 8.56, 7.13], [-2.89, 10.69, 7.74], [-0.96, 10.69, 9.31], [-2.88, 12.83, 10.02], [-0.96, 10.69, 12.31], [-2.88, 8.55, 13.0], [-0.96, 12.83, 14.59], [-2.88, 10.69, 15.27], [-0.97, 8.6, 17.55], [-2.89, 10.71, 18.3], [-0.96, 10.77, 19.88], [-2.87, 12.79, 20.73], [-0.97, 12.83, 7.13], [-2.89, 14.97, 7.74], [-4.8, 6.42, 9.31], [-6.72, 8.55, 10.02], [-4.8, 6.41, 12.31], [-2.88, 12.83, 13.0], [-4.8, 8.55, 14.59], [-2.88, 14.97, 15.27], [-0.94, 12.82, 17.58], [-2.87, 14.9, 18.3], [-4.6, 6.41, 19.81], [-6.65, 8.25, 20.6], [-4.8, 8.56, 7.13], [0.95, 2.14, 7.74], [-4.8, 10.69, 9.31], [0.96, 4.28, 10.02], [-4.8, 10.69, 12.31], [-6.71, 8.55, 13.0], [-4.8, 12.83, 14.59], [-6.71, 10.69, 15.27], [-4.8, 8.53, 17.56], [0.91, 2.05, 18.18], [-5.01, 10.62, 19.82], [0.83, 4.19, 20.36], [-4.8, 12.83, 7.13], [0.95, 6.42, 7.74], [2.87, 6.42, 9.31], [0.96, 8.55, 10.02], [2.88, 6.41, 12.31], [0.96, 4.28, 13.0], [2.88, 8.55, 14.59], [0.96, 6.41, 15.27], [-4.81, 12.79, 17.58], [0.94, 6.4, 18.26], [-4.8, 14.82, 19.88], [0.95, 8.53, 20.37], [2.87, 8.56, 7.13], [0.95, 10.69, 7.74], [-0.96, 2.14, 9.31], [-2.88, 4.28, 10.02], [-0.96, 2.14, 12.31], [0.96, 8.55, 13.0], [-0.96, 4.28, 14.59], [0.96, 10.69, 15.27], [2.89, 8.47, 17.55], [0.98, 10.67, 18.26], [-0.92, 1.93, 19.86], [-2.73, 4.32, 20.38], [-5.3, 13.82, 33.18], [-1.51, 5.64, 32.85], [1.46, 7.04, 32.85], [-3.96, 14.6, 31.63], [1.03, 4.49, 31.63], [-0.03, 6.34, 31.66], [-4.34, 15.96, 30.05], [1.24, 7.02, 30.06], [-1.3, 5.66, 30.06], [1.08, 4.59, 28.6], [-4.01, 14.5, 28.59], [0.93, 8.48, 28.59], [-5.28, 13.82, 27.04], [-1.36, 5.62, 27.06], [1.28, 7.07, 27.07], [-4.01, 14.58, 25.55], [1.07, 4.51, 25.63], [-0.06, 6.31, 25.6], [3.33, 7.53, 23.98], [1.26, 7.09, 24.15], [-1.37, 5.68, 24.06], [1.01, 4.76, 22.94], [-4.17, 14.64, 22.57], [0.94, 8.48, 22.64], [-7.22, 9.55, 33.18], [0.4, 9.92, 32.85], [-0.46, 2.76, 32.85], [-5.88, 10.33, 31.63], [2.95, 8.77, 31.63], [1.89, 10.62, 31.66], [-6.26, 11.69, 30.05], [-0.68, 2.75, 30.06], [0.62, 9.94, 30.06], [3.0, 8.87, 28.6], [-5.93, 10.23, 28.59], [-0.99, 4.2, 28.59], [-7.18, 9.56, 27.04], [0.58, 9.89, 27.07], [-0.61, 2.79, 27.06], [-5.89, 10.28, 25.53], [2.99, 8.81, 25.64], [1.91, 10.64, 25.6], [-6.19, 11.66, 23.98], [-0.62, 2.74, 24.07], [0.61, 9.87, 24.15], [2.88, 9.14, 22.73], [-5.64, 10.36, 22.46], [-0.99, 4.2, 22.53], [-2.43, 7.41, 33.18], [-6.31, 7.78, 32.85], [-3.34, 9.18, 32.85], [-1.09, 8.19, 31.63], [-3.77, 6.63, 31.63], [-4.82, 8.48, 31.66], [-1.47, 9.55, 30.05], [-3.55, 9.16, 30.06], [-6.09, 7.8, 30.06], [-3.72, 6.73, 28.6], [-1.13, 8.09, 28.59], [-3.87, 10.62, 28.59], [-2.47, 7.4, 27.04], [-6.12, 7.75, 27.02], [-3.53, 9.21, 27.02], [-1.13, 8.15, 25.64], [-3.76, 6.68, 25.53], [-4.82, 8.48, 25.49], [-1.47, 9.43, 23.97], [-3.53, 9.13, 23.9], [-6.12, 7.84, 23.92], [-4.0, 6.63, 22.46], [-1.01, 7.83, 22.72], [-3.64, 10.67, 22.32], [-0.51, 11.69, 33.18], [-4.39, 12.06, 32.85], [-1.42, 13.45, 32.85], [-3.01, 3.91, 31.63], [-1.85, 10.91, 31.63], [-2.91, 12.75, 31.66], [-3.38, 5.27, 30.05], [-1.64, 13.44, 30.06], [-4.17, 12.07, 30.06], [-1.8, 11.01, 28.6], [-3.05, 3.81, 28.59], [-1.95, 14.89, 28.59], [-0.53, 11.69, 27.04], [-4.2, 12.03, 27.01], [-1.61, 13.48, 27.02], [-3.04, 3.89, 25.62], [-1.8, 10.94, 25.54], [-2.9, 12.76, 25.53], [-3.46, 5.31, 23.97], [-1.72, 13.46, 23.92], [-4.09, 12.07, 23.92], [-1.64, 10.88, 22.57], [-2.99, 3.65, 22.94], [-2.16, 14.87, 22.33]], "largest_force_eV_per_A": 0.059}, "run_times": ["structure search with the learned potential PET-MAD and D3 (168 atoms): 151 s on 16 vCPUs (Intel Xeon).", "r²SCAN+rVV10 relaxation of a slab in our DFT code, 4 runs (96 to 168 atoms): 74 to 503 s each on 16 vCPUs (AMD EPYC).", "r²SCAN+rVV10 single point of a slab in our DFT code, 2 runs (168 atoms): 199 to 266 s each on 60 vCPUs (Intel Xeon).", "r²SCAN+rVV10 relaxation of a slab in our DFT code (72 atoms): 144 s on 16 vCPUs (Intel Xeon).", "r²SCAN+rVV10 single point of a slab in our DFT code (72 atoms): 197 s on 16 vCPUs (AMD EPYC).", "r²SCAN+rVV10 single point of a slab in our DFT code, 2 runs (96 atoms): 121 to 141 s each on 16 vCPUs (AMD EPYC, Intel Xeon)."]}